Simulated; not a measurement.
{"formula": "MnSnGeO5", "space_group": "C2/c", "property": "phonon spectrum", "method": {"name": "harmonic phonons by finite displacements in r²SCAN+U", "program": "Our DFT code for the forces and phonopy 4.13 for the dynamical matrices, with our own scripts for the force constants, their interpolation and the sums", "known_error": "In our tests of r²SCAN, 11 of 136 crystals with a measured structure had an imaginary mode, and in 7 crystals whose lowest mode was at 20i to 73i cm⁻¹, VASP's lay within 9 cm⁻¹ of it. Those tests had phonopy's usual interpolation, and not this one, which hasn't been tested against measurement. It's least sure for the softest sound waves, which it can make too stiff or too soft, above all in layers, chains or molecules."}, "notes": ["The force constants are from frozen waves at 6 distinct wavevectors, on a superlattice that is at least 11 Å across.", "The LO–TO splitting is from Born charges and ε∞ found by perturbation theory in our DFT code with PBEsol+U, on the crystal as relaxed in PBEsol+U, with a U of 3.9 eV on Mn, so the longitudinal modes and the highest frequency are less sure than the rest.", "The optical frequencies at Γ are without the shift of the longitudinal modes.", "The zone's boundary is listed only where a wave doubles the cell.", "A negative frequency is an imaginary one.", "Wavevectors q are in the reciprocal axes of the conventional cell. After ≡ comes the shortest equivalent one.", "The values leave out spin–orbit coupling.", "The remaining notes are on the crystal's structure and ground state.", "In our tests on oxides of divalent Mn or Ni, the gap in r²SCAN with a U was mostly too narrow, by up to 1.8 eV.", "r²SCAN+U can choose the wrong magnetic order, or give one to a crystal that really has none."], "caution": "Some of these results are doubtful; see the notes after them.", "values": {"has_imaginary_modes": true, "most_imaginary_frequency_cm-1": -86, "most_imaginary_at": "Γ", "highest_frequency_cm-1": 858, "optical_frequencies_at_gamma_cm-1": [-86, 24, 44, 92, 92, 115, 142, 144, 153, 174, 194, 197, 207, 212, 218, 239, 242, 273, 274, 274, 281, 287, 309, 314, 368, 406, 414, 417, 434, 443, 448, 475, 480, 531, 543, 632, 675, 720, 730, 752, 757, 792, 835, 835, 836], "highest_longitudinal_frequency_at_gamma_cm-1": 845, "frequencies_at_zone_boundary_cm-1": {"q = (1, 0, 0) ≡ (0, 1, 0)": [-62, -22, 68, 92, 103, 120, 120, 129, 156, 166, 169, 173, 175, 184, 200, 216, 226, 228, 230, 230, 235, 252, 274, 294, 296, 317, 334, 345, 408, 421, 427, 429, 474, 476, 485, 492, 531, 557, 631, 672, 734, 751, 787, 792, 805, 817, 832, 853], "q = (1/2, 1/2, 1/2)": [-48, -26, 53, 68, 97, 105, 123, 130, 136, 138, 144, 164, 178, 192, 196, 209, 214, 232, 238, 254, 260, 264, 273, 282, 285, 319, 327, 336, 398, 399, 425, 448, 459, 464, 483, 503, 546, 546, 653, 673, 730, 745, 772, 780, 798, 819, 838, 858], "q = (1/2, 1/2, 0)": [-29, -22, 59, 65, 81, 98, 108, 135, 137, 145, 163, 170, 174, 178, 188, 189, 218, 223, 230, 233, 269, 273, 280, 292, 304, 322, 329, 342, 383, 409, 432, 444, 462, 468, 490, 493, 528, 565, 641, 673, 734, 745, 773, 784, 791, 829, 834, 856], "q = (0, 0, 1/2)": [3, 3, 52, 52, 71, 71, 107, 107, 138, 138, 149, 149, 173, 173, 190, 190, 225, 225, 250, 250, 260, 260, 286, 286, 319, 319, 346, 346, 416, 416, 433, 433, 439, 439, 480, 480, 538, 538, 678, 678, 726, 726, 755, 755, 836, 836, 839, 839], "q = (1, 0, 1/2) ≡ (0, 1, 1/2)": [18, 18, 94, 94, 116, 116, 132, 132, 155, 155, 163, 163, 180, 180, 212, 212, 220, 220, 234, 234, 251, 251, 281, 281, 299, 299, 342, 342, 412, 412, 437, 437, 465, 465, 491, 491, 536, 536, 657, 657, 743, 743, 787, 787, 811, 811, 842, 842]}, "dispersion_cm-1": {"(ζ, 0, 0)": {"ζ = 0": [-86, 0, 0, 0, 24, 54, 92, 92, 115, 144, 153, 156, 178, 194, 202, 207, 212, 218, 239, 242, 274, 275, 281, 286, 309, 314, 352, 368, 408, 414, 417, 434, 443, 448, 480, 518, 531, 543, 632, 676, 720, 752, 757, 766, 828, 835, 835, 836], "ζ = 1/2*": [-37, 19, 62, 89, 97, 115, 117, 128, 143, 146, 149, 155, 174, 175, 188, 194, 201, 234, 234, 242, 251, 276, 280, 288, 307, 317, 338, 350, 390, 402, 428, 439, 462, 464, 488, 495, 547, 549, 642, 673, 747, 753, 757, 771, 805, 830, 837, 848], "ζ = 1": [-62, -22, 68, 92, 103, 120, 120, 129, 156, 166, 169, 173, 175, 184, 200, 216, 226, 228, 230, 230, 235, 252, 274, 294, 296, 317, 334, 345, 408, 421, 427, 429, 474, 476, 485, 492, 531, 557, 631, 672, 734, 751, 787, 792, 805, 817, 832, 853]}, "(0, ζ, 0)": {"ζ = 0": [-86, 0, 0, 0, 24, 44, 92, 102, 115, 142, 144, 153, 174, 194, 197, 208, 218, 239, 242, 242, 273, 274, 275, 286, 287, 309, 314, 377, 406, 414, 434, 441, 448, 475, 480, 485, 531, 570, 632, 675, 720, 730, 752, 791, 821, 835, 835, 845], "ζ = 1/2*": [-66, -24, 49, 63, 84, 116, 123, 129, 136, 144, 146, 158, 177, 184, 185, 195, 201, 232, 242, 250, 260, 270, 276, 293, 294, 312, 324, 355, 408, 424, 429, 435, 458, 466, 489, 494, 529, 564, 631, 673, 728, 740, 770, 788, 813, 827, 834, 850], "ζ = 1": [-62, -22, 68, 92, 103, 120, 120, 129, 156, 166, 169, 173, 175, 184, 200, 216, 226, 228, 230, 230, 235, 252, 274, 294, 296, 317, 334, 345, 408, 421, 427, 429, 474, 476, 485, 492, 531, 557, 631, 672, 734, 751, 787, 792, 805, 817, 832, 853]}, "(0, 0, ζ)": {"ζ = 0": [-86, 0, 0, 0, 24, 90, 92, 94, 115, 144, 153, 154, 177, 194, 207, 210, 212, 218, 239, 242, 274, 275, 281, 287, 309, 314, 329, 368, 414, 417, 432, 434, 443, 448, 475, 480, 531, 543, 632, 712, 720, 734, 752, 757, 834, 835, 835, 836], "ζ = 1/4*": [-68, 5, 38, 43, 65, 82, 89, 108, 115, 142, 151, 156, 175, 180, 199, 202, 220, 223, 241, 249, 262, 272, 284, 286, 311, 323, 329, 363, 414, 417, 433, 434, 441, 442, 477, 481, 533, 542, 646, 704, 722, 730, 754, 756, 835, 836, 837, 837], "ζ = 1/2": [3, 3, 52, 52, 71, 71, 107, 107, 138, 138, 149, 149, 173, 173, 190, 190, 225, 225, 250, 250, 260, 260, 286, 286, 319, 319, 346, 346, 416, 416, 433, 433, 439, 439, 480, 480, 538, 538, 678, 678, 726, 726, 755, 755, 836, 836, 839, 839]}}, "density_of_states": {"bin_width_cm-1": 50, "percent_of_modes": [2, 6, 10, 11, 10, 10, 7, 2, 8, 8, 3, 1, 1, 3, 4, 5, 7, 1], "percent_imaginary": 2.6}, "mean_frequency_cm-1": null, "zero_point_energy_meV_per_atom": null, "vibrational_entropy_J_per_K_mol_atoms": null, "isochoric_heat_capacity_J_per_K_mol_atoms": null}, "structure": {"cell": {"a": 6.681, "b": 8.808, "c": 7.299, "beta": 113.77}, "sites": [["Mn", "4e", 0, 0.3312, 0.25], ["Sn", "4a", 0, 0, 0], ["Ge", "4e", 0, 0.6767, 0.25], ["O", "4e", 0, 0.0967, 0.25], ["O", "8f", 0.126, 0.2077, 0.6322], ["O", "8f", 0.1737, 0.4527, 0.9232]], "relaxed_in": "r²SCAN+U (U = 1.7 eV on Mn)", "starting_structure": "a calculated one from the Alexandria database"}, "ground_state": {"method": "r²SCAN+U", "program": "our DFT code", "energy_above_hull_meV_per_atom": 44, "magnetic_order": "antiferromagnetic"}, "notes_on_the_results": {"notes": ["For the interpolation, each force constant, apart from the dipoles' part, which is summed by Ewald's method, is shared among its pair's periodic images, with weights that fall as the seventh power of their distance, and the shares are then adjusted to meet Born and Huang's conditions of rotational invariance and zero stress. That leaves the modes at the superlattice's own wavevectors as they were calculated.", "There are imaginary modes at 4 of the 6 wavevectors that were calculated. The lowest calculated mode is 86i cm⁻¹ at Γ. It has 73% of its kinetic energy on O and 23% on Mn. O moves furthest. So the crystal would distort at 0 K, unless zero-point motion prevents it. Heat can make such a structure stable, which harmonic phonons can't show.", "The sums over the modes don't count as values, since they need every mode to be real. With every imaginary mode, which is 2.6% of all, taken as a real one of the same size, the sums over the zone give a mean frequency of 367 cm⁻¹, a zero-point energy of 68.3 meV per atom, and at 298 K an entropy of 21.6 and a heat capacity of 18.7 J/(K·mol of atoms). The lowest gap in the spectrum runs from 377 to 383 cm⁻¹.", "The forces are those of its calculated antiferromagnetic order at 0 K.", "The dispersion's lines are in the reciprocal axes of the conventional cell, and run from Γ up to the wave that doubles the primitive cell. A point with * is interpolated, which is least sure for the lowest branches, and can make a real mode imaginary, or an imaginary one real. At ζ = 0 the longitudinal modes have their shift for that direction."]}, "run_times": {"this_property": ["Our DFT code, r²SCAN+U single point, 123 runs (spin-polarised): from 17 s (16 atoms, 128 k-points) to 91 s (32 atoms, 64 k-points) on 16 vCPUs, summing to 78 min.", "Our DFT code, PBEsol+U single point (16 atoms, 48 k-points, spin-polarised): 16 s on 4 vCPUs (AMD EPYC).", "Our DFT code, PBEsol+U single point (16 atoms, 245 k-points, spin-polarised): 20 s on 16 vCPUs (AMD EPYC).", "Our DFT code, PBEsol+U relaxation (16 atoms, 48 k-points, spin-polarised, 5 steps): 14 s on 16 vCPUs (AMD EPYC).", "Our DFT code, PBEsol+U single point with band energies, 3 runs (16 atoms, 245 k-points, spin-polarised): from 18 s (bands at 20 k-points) to 27 s (bands at 108 k-points) on 16 vCPUs (AMD EPYC), summing to 68 s.", "Our DFT code, PBEsol+U DFPT permittivity and Born charges with their ground state (16 atoms, 84 k-points, further k-points of its own for the field's response, spin-polarised): 71 s on 16 vCPUs (AMD EPYC).", "phonopy, phonon spectrum and thermal properties from given force constants (16 atoms): 5 s on 4 vCPUs (AMD EPYC).", "phonopy, phonon spectrum and thermal properties from given force constants (16 atoms): 42 s on 1 vCPU (Intel Xeon).", "phonopy, phonon density of states from given force constants (16 atoms): 13 s on 1 vCPU (Intel Xeon).", "phonopy, phonon dispersion from given force constants (16 atoms): 1 s on 1 vCPU (Intel Xeon).", "Together these used 22 vCPU-hours."]}}